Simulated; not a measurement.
{"formula": "Bi2Au5F21", "space_group": "P-1", "property": "effective masses", "method": {"name": "r²SCAN without spin–orbit coupling or phonons, as the bare bands' conductivity masses, averaged over each edge's carriers at 300 K", "program": "The DFT code and BoltzTraP2 26.3.1"}, "notes": ["A carrier's mass is the harmonic mean over directions.", "The distance to the next band is the least at one k-point, among the states within 0.1 eV of the edge.", "A density-of-states mass gives the effective density of states at 300 K, and can lie under the conductivity mass where a band isn't parabolic.", "Spin–orbit coupling on its heavy atoms can change the masses markedly.", "Values are capped at 50 mₑ. A heavier mass is only rough, and the interpolation's noise can make it far too light.", "Coordinates of k are in the reciprocal axes of the conventional cell.", "The remaining notes are on the crystal's structure and ground state.", "Without spin–orbit coupling, the gap in r²SCAN of a compound of Pb, Bi or Po can be far wider than the real one, as it is in PbTe and Bi₂Te₃.", "With spin–orbit coupling a gap in r²SCAN is usually too narrow, so it needn't be nearer the real one than the gap without."], "caution": "Some of these results are doubtful; see the notes after them.", "values": {"electron_mass_mₑ": 2.6, "electron_masses_by_direction_mₑ": {"at 16° from c": 1.3, "at 20° from b": 3.7, "at 13° from the normal to the bc plane": 8.0}, "electron_density_of_states_mass_mₑ": 2.3, "effective_density_of_conduction_states_at_300_K_per_cm3": 9e+19, "conduction_bottom_at": "zone-boundary point k = (0.5, 0, 0)", "distance_to_the_next_conduction_band_eV": 0.21, "hole_mass_mₑ": 20, "hole_masses_by_direction_mₑ": {"at 4° from the normal to the bc plane": 11, "at 2° from c": 24, "at 5° from b": "over 50"}, "hole_density_of_states_mass_mₑ": 12, "effective_density_of_valence_states_at_300_K_per_cm3": 1.1e+21, "valence_top_at": "zone-boundary point k = (0.5, 0.5, 0)", "distance_to_the_next_valence_band_eV": 0.0}, "structure": {"cell": {"a": 7.957, "b": 9.154, "c": 12.021, "alpha": 89.27, "beta": 87.03, "gamma": 86.69}, "sites": [["Bi", "2i", 0.169, 0.1816, -0.0022], ["Bi", "2i", 0.1851, 0.313, 0.4929], ["Au", "2i", 0.0565, 0.5083, 0.7857], ["Au", "2i", 0.0619, 0.9795, 0.7021], ["Au", "2i", 0.3088, 0.7217, 0.4035], ["Au", "2i", 0.3327, 0.7764, 0.0938], ["Au", "2i", 0.4582, 0.7499, 0.7622], ["F", "1a", 0, 0, 0], ["F", "1g", 0, 0.5, 0.5], ["F", "2i", 0.0076, 0.1387, 0.4179], ["F", "2i", 0.0787, 0.4064, 0.0915], ["F", "2i", 0.0715, 0.7208, 0.3716], ["F", "2i", 0.089, 0.116, 0.19], ["F", "2i", 0.098, 0.3855, 0.3096], ["F", "2i", 0.0996, 0.7318, 0.0721], ["F", "2i", 0.1481, 0.1051, 0.8123], ["F", "2i", 0.2049, 0.424, 0.6667], ["F", "2i", 0.2042, 0.4026, 0.885], ["F", "2i", 0.2108, 0.073, 0.5958], ["F", "2i", 0.2731, 0.7177, 0.8657], ["F", "2i", 0.3081, 0.7368, 0.6442], ["F", "2i", 0.294, 0.9206, 0.357], ["F", "2i", 0.3263, 0.9601, 0.0076], ["F", "2i", 0.3356, 0.5113, 0.4434], ["F", "2i", 0.3491, 0.6009, 0.1804], ["F", "2i", 0.3599, 0.2109, 0.3466], ["F", "2i", 0.3953, 0.238, 0.1127], ["F", "2i", 0.437, 0.1852, 0.8799], ["F", "2i", 0.4558, 0.2647, 0.5672]], "relaxed_in": "r²SCAN", "starting_structure": "a guess, made by putting other elements into another crystal's structure, and relaxing or resizing it with learned potentials"}, "ground_state": {"method": "r²SCAN", "program": "dft", "energy_above_hull_meV_per_atom": 0, "magnetic_order": "none"}, "notes_on_the_results": {"notes": ["The valence band comes within 0.02 eV of its top at the zone-boundary point k = (0.5, 0, 0) too.", "Holes, whose edge lies at the zone-boundary point k = (0.5, 0.5, 0): 11.3 mₑ at 4° from the normal to the bc plane, 24.3 at 2° from c and 54 at 5° from b, with a harmonic mean of 20.2. Their band comes within 0.02 eV of that edge at the zone-boundary point k = (0.5, 0, 0), where the gap counts as direct. Their density-of-states mass, with all bands and valleys, is 12.3 mₑ. Two bands meet at the edge, to within 5 meV.", "HSE06 puts a band edge in another valley, so the masses may differ from these.", "The remaining notes are on the crystal's structure and ground state.", "The ground state's band edges weren't searched for again with spin–orbit coupling, so its gap with that may be too wide."], "on_the_method": {"known_error": "We have no test on bands as narrow as its holes', whose masses depend strongly on the functional, and whose real carriers often hop as small polarons."}}, "run_times": {"this_property": ["r²SCAN single point with band energies, 8 runs (56 atoms, 12 k-points): from 21 s (bands at 1 k-point) to 4.2 min (bands at 266 k-points) on 16 vCPUs, summing to 20 min.", "BoltzTraP2, band interpolation and Boltzmann transport (56 atoms, 21 bands, 552 irreducible k-points): 5 s on 4 vCPUs (Intel Xeon).", "Together these used 5.3 vCPU-hours."]}}